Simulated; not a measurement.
{"formula": "In2SiO5", "space_group": "Pnnm", "property": "Raman spectrum", "method": {"name": "harmonic modes at Γ, from force constants, Born charges and Raman tensors by perturbation theory in r²SCAN, with Placzek's formula for a powder's areas at 532 nm and 300 K, off resonance", "program": "The DFT code, with our own scripts for the modes, their symmetries and their areas", "known_error": "In our tests on 40 insulators, half of 110 measured Raman lines were met within 1.4%, and nine in ten within 7%; the line of largest area was the one that is measured strongest in 8 of 10 crystals (whose spectra we took from memory), and no efficiency was set against a measured one."}, "notes": ["Strongest means of largest area. Widths aren't calculated, and a narrow line may stand taller.", "Only a few kinds of bond are examined in naming a mode's motion, so it may also stretch others.", "The remaining notes are on the crystal's structure and ground state.", "The gap in r²SCAN is typically 20 to 30% too narrow, by our tests."], "caution": "Some of these results are doubtful; see the notes after them.", "structure": {"cell": {"a": 8.48, "b": 8.612, "c": 6.267}, "sites": [["In", "4e", 0, 0, 0.2425], ["In", "4g", 0.1418, 0.3613, 0], ["Si", "4g", 0.2435, 0.7426, 0], ["O", "4g", 0.0963, 0.1316, 0], ["O", "4g", 0.1103, 0.6046, 0], ["O", "4g", 0.4111, 0.643, 0], ["O", "8h", 0.2243, 0.8506, 0.2143]], "relaxed_in": "r²SCAN", "starting_structure": "a calculated one from the Alexandria database"}, "values": {"lines_allowed_by_symmetry": 48, "strongest_line_cm-1": 236, "strongest_line_percent_of_area": 30, "strongest_line_efficiency_1e-9_per_cm_per_sr": 46, "total_efficiency_1e-9_per_cm_per_sr": 150, "lines": [{"frequency_cm-1": 72, "symmetry": "B3g", "area_percent_of_strongest": "<1", "kinetic_energy_and_motion": "In 81%"}, {"frequency_cm-1": 78, "symmetry": "B2g", "area_percent_of_strongest": 6, "kinetic_energy_and_motion": "In 91%"}, {"frequency_cm-1": 90, "symmetry": "B3g", "area_percent_of_strongest": 1, "kinetic_energy_and_motion": "In 53%, O 41%"}, {"frequency_cm-1": 103, "symmetry": "B2g", "area_percent_of_strongest": "<1", "kinetic_energy_and_motion": "In 78%"}, {"frequency_cm-1": 112, "symmetry": "B3g", "area_percent_of_strongest": 5, "kinetic_energy_and_motion": "In 85%"}, {"frequency_cm-1": 119, "symmetry": "B2g", "area_percent_of_strongest": 5, "kinetic_energy_and_motion": "In 87%"}, {"frequency_cm-1": 131, "symmetry": "Ag", "area_percent_of_strongest": 1, "kinetic_energy_and_motion": "In 72%, O 21%"}, {"frequency_cm-1": 143, "symmetry": "B3g", "area_percent_of_strongest": "<1", "kinetic_energy_and_motion": "O 57%, In 42%"}, {"frequency_cm-1": 144, "symmetry": "B1g", "area_percent_of_strongest": "<1", "kinetic_energy_and_motion": "In 77%, O 22%"}, {"frequency_cm-1": 157, "symmetry": "Ag", "area_percent_of_strongest": 2, "kinetic_energy_and_motion": "In 66%, O 29%"}, {"frequency_cm-1": 172, "symmetry": "B2g", "area_percent_of_strongest": "<1", "kinetic_energy_and_motion": "O 95%; turns SiO₄ groups"}, {"frequency_cm-1": 180, "symmetry": "B1g", "area_percent_of_strongest": "<1", "kinetic_energy_and_motion": "O 54%, In 39%"}, {"frequency_cm-1": 203, "symmetry": "Ag", "area_percent_of_strongest": 2, "kinetic_energy_and_motion": "O 47%, In 46%"}, {"frequency_cm-1": 218, "symmetry": "B1g", "area_percent_of_strongest": "<1", "kinetic_energy_and_motion": "In 70%, O 29%"}, {"frequency_cm-1": 236, "symmetry": "Ag", "area_percent_of_strongest": 100, "kinetic_energy_and_motion": "O 66%, In 25%"}, {"frequency_cm-1": 236, "symmetry": "B1g", "area_percent_of_strongest": "<1", "kinetic_energy_and_motion": "O 63%, In 27%"}, {"frequency_cm-1": 245, "symmetry": "B3g", "area_percent_of_strongest": "<1", "kinetic_energy_and_motion": "O 70%, In 21%"}, {"frequency_cm-1": 246, "symmetry": "B2g", "area_percent_of_strongest": 5, "kinetic_energy_and_motion": "O 68%, In 23%"}, {"frequency_cm-1": 261, "symmetry": "Ag", "area_percent_of_strongest": 99, "kinetic_energy_and_motion": "O 66%, Si 20%"}, {"frequency_cm-1": 273, "symmetry": "B1g", "area_percent_of_strongest": 3, "kinetic_energy_and_motion": "O 64%, In 27%"}, {"frequency_cm-1": 277, "symmetry": "Ag", "area_percent_of_strongest": 11, "kinetic_energy_and_motion": "O 87%; turns SiO₄ groups"}, {"frequency_cm-1": 294, "symmetry": "B1g", "area_percent_of_strongest": 5, "kinetic_energy_and_motion": "O 55%, In 25%, Si 20%"}, {"frequency_cm-1": 332, "symmetry": "B1g", "area_percent_of_strongest": 4, "kinetic_energy_and_motion": "O 46%, Si 30%, In 24%; shifts SiO₄ groups"}, {"frequency_cm-1": 335, "symmetry": "Ag", "area_percent_of_strongest": 11, "kinetic_energy_and_motion": "In 54%, O 38%"}, {"frequency_cm-1": 346, "symmetry": "B2g", "area_percent_of_strongest": 3, "kinetic_energy_and_motion": "O 93%; stretches In–O"}, {"frequency_cm-1": 355, "symmetry": "B3g", "area_percent_of_strongest": 6, "kinetic_energy_and_motion": "O 93%; turns SiO₄ groups"}, {"frequency_cm-1": 426, "symmetry": "B2g", "area_percent_of_strongest": "<1", "kinetic_energy_and_motion": "O 93%; stretches In–O"}, {"frequency_cm-1": 432, "symmetry": "B3g", "area_percent_of_strongest": 2, "kinetic_energy_and_motion": "O 95%; stretches In–O"}, {"frequency_cm-1": 454, "symmetry": "B3g", "area_percent_of_strongest": "<1", "kinetic_energy_and_motion": "O 68%, Si 25%; stretches In–O"}, {"frequency_cm-1": 458, "symmetry": "Ag", "area_percent_of_strongest": 9, "kinetic_energy_and_motion": "O 87%; bends SiO₄ groups"}, {"frequency_cm-1": 467, "symmetry": "B2g", "area_percent_of_strongest": 2, "kinetic_energy_and_motion": "O 69%, Si 26%; bends SiO₄ groups"}, {"frequency_cm-1": 491, "symmetry": "B1g", "area_percent_of_strongest": "<1", "kinetic_energy_and_motion": "O 85%; bends SiO₄ groups"}, {"frequency_cm-1": 495, "symmetry": "Ag", "area_percent_of_strongest": 11, "kinetic_energy_and_motion": "O 59%, Si 38%; bends SiO₄ groups"}, {"frequency_cm-1": 511, "symmetry": "B1g", "area_percent_of_strongest": "<1", "kinetic_energy_and_motion": "O 73%, Si 25%; bends SiO₄ groups"}, {"frequency_cm-1": 549, "symmetry": "B2g", "area_percent_of_strongest": "<1", "kinetic_energy_and_motion": "O 94%; stretches In–O"}, {"frequency_cm-1": 557, "symmetry": "B3g", "area_percent_of_strongest": "<1", "kinetic_energy_and_motion": "O 91%; stretches In–O"}, {"frequency_cm-1": 584, "symmetry": "Ag", "area_percent_of_strongest": 11, "kinetic_energy_and_motion": "O 75%, Si 22%; bends SiO₄ groups"}, {"frequency_cm-1": 610, "symmetry": "B1g", "area_percent_of_strongest": 1, "kinetic_energy_and_motion": "O 88%; bends SiO₄ groups"}, {"frequency_cm-1": 741, "symmetry": "B1g", "area_percent_of_strongest": "<1", "kinetic_energy_and_motion": "O 94%; stretches In–O"}, {"frequency_cm-1": 745, "symmetry": "Ag", "area_percent_of_strongest": "<1", "kinetic_energy_and_motion": "O 95%; stretches In–O"}, {"frequency_cm-1": 843, "symmetry": "Ag", "area_percent_of_strongest": 5, "kinetic_energy_and_motion": "O 92%; stretches Si–O"}, {"frequency_cm-1": 849, "symmetry": "B1g", "area_percent_of_strongest": 2, "kinetic_energy_and_motion": "O 94%; stretches Si–O"}, {"frequency_cm-1": 862, "symmetry": "Ag", "area_percent_of_strongest": 3, "kinetic_energy_and_motion": "O 63%, Si 37%; stretches Si–O antisymmetrically"}, {"frequency_cm-1": 864, "symmetry": "B3g", "area_percent_of_strongest": 5, "kinetic_energy_and_motion": "O 57%, Si 43%; stretches Si–O antisymmetrically"}, {"frequency_cm-1": 869, "symmetry": "B2g", "area_percent_of_strongest": 2, "kinetic_energy_and_motion": "O 57%, Si 43%; stretches Si–O antisymmetrically"}, {"frequency_cm-1": 918, "symmetry": "B1g", "area_percent_of_strongest": 2, "kinetic_energy_and_motion": "O 67%, Si 32%; stretches Si–O antisymmetrically"}, {"frequency_cm-1": 943, "symmetry": "Ag", "area_percent_of_strongest": 3, "kinetic_energy_and_motion": "O 75%, Si 25%; stretches Si–O antisymmetrically"}, {"frequency_cm-1": 995, "symmetry": "B1g", "area_percent_of_strongest": 1, "kinetic_energy_and_motion": "O 66%, Si 34%; stretches Si–O antisymmetrically"}], "optical_modes_by_where_symmetry_allows_them": {"Raman": "14Ag + 14B1g + 10B2g + 10B3g", "infrared": "8B1u + 14B2u + 14B3u", "neither Raman nor infrared": "9Au"}, "mean_electronic_permittivity": 3.15}, "ground_state": {"method": "r²SCAN", "program": "dft", "energy_above_hull_meV_per_atom": 71, "magnetic_order": "none"}, "notes_on_the_results": {"notes": ["The line at 261 cm⁻¹ is 99% as strong as the strongest, so a small error could make them change places.", "In the vibration at 236 cm⁻¹, with the largest move of an atom taken as 0.1 Å, the first-order changes of length include −0.01 to +0.05 Å for In–O (2.02 to 2.30 Å long, and changing most at 2.16).", "For the three strongest lines, the sites with at least 15% of the kinetic energy are: O3 (44%) and In2 (25%) in the Ag line at 236 cm⁻¹; O1 (30%), Si (20%) and O4 (20%) in the Ag line at 261 cm⁻¹; O4 (54%) and O3 (24%) in the Ag line at 277 cm⁻¹. An element's sites are numbered in the structure's order.", "With a least direct gap of only 2.88 eV in r²SCAN, the Raman strengths are rough, and in our test a gap of 1.2 eV gave ZnO the wrong strongest line. They grow fast as a gap narrows, so any error in the gap shows in them, and a laser of 2.33 eV that is near the real gap, or above it, gives other strengths, by resonance.", "A separate calculation of its harmonic spectrum, by frozen waves, found no imaginary mode at its own wavevectors."]}, "run_times": {"this_property": ["r²SCAN DFPT Γ-point phonons, permittivity and Born charges with their ground state (32 atoms, 54 k-points, further k-points of its own for the field's response): 2.7 min on 16 vCPUs (AMD EPYC).", "r²SCAN DFPT Raman tensors and χ⁽²⁾ with their ground state (32 atoms, 36 k-points, further k-points of its own for the field's response): 3.1 min on 16 vCPUs (AMD EPYC).", "Together these used 93 vCPU-minutes."]}}